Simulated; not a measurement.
{"formula": "ZrRh2", "space_group": "C2/m", "property": "plasma frequency and Fermi velocity", "method": {"name": "r²SCAN", "program": "The DFT code and BoltzTraP2 26.3.1", "known_error": "In our tests on 28 metals, its plasma frequencies missed the measured ones by 13% in the median and were mostly too high, most of all in the magnets Fe and FeSn, at 1.7 and 2.6 times the measured."}, "notes": ["BoltzTraP2 interpolated the bands from 1700 irreducible k-points. The sums over the Fermi surface are at 300 K, without spin–orbit coupling. The plasma frequency is Drude's, unscreened. All electrons are taken to have one mean free path λ, which isn't calculated. Correlations that make electrons heavier are left out."], "structure": {"cell": {"a": 8.797, "b": 4.066, "c": 5.536, "beta": 103.5}, "sites": [["Zr", "4i", 0.3581, 0, 0.199], ["Rh", "2a", 0, 0, 0], ["Rh", "2c", 0, 0, 0.5], ["Rh", "4i", 0.3223, 0, 0.6799]], "relaxed_in": "r²SCAN", "starting_structure": "a calculated one from the Alexandria database"}, "values": {"plasma_frequency_eV": 4.19, "rms_fermi_velocity_1e5_m_per_s": 3.79, "resistivity_times_mean_free_path_1e-16_ohm_m2": 11.6, "lowest_plasma_frequency_eV": 3.53, "highest_plasma_frequency_eV": 4.6, "resistivity_times_mean_free_path_along_best_axis_1e-16_ohm_m2": 9.44, "resistivity_times_mean_free_path_along_worst_axis_1e-16_ohm_m2": 16.2}, "ground_state": {"method": "r²SCAN", "program": "dft", "energy_above_hull_meV_per_atom": 49, "magnetic_order": "none"}, "notes_on_the_results": {"notes": ["The plasma frequency is 4.60 eV along b, 4.38 at 6° from the normal to the ab plane and 3.53 at 6° from a, with a root mean square of 4.19. On their own k-mesh, these sums have 0.75 states per eV and atom at the Fermi level.", "The resistivity times λ is 9.44 × 10⁻¹⁶ Ω m² along b, 11.0 at 5° from the normal to the ab plane and 16.2 at 5° from a, with a harmonic mean of 11.6.", "The remaining notes are on the crystal's structure and ground state.", "Another structure of this formula, one from OQMD in space group Pnma, lies 27 meV per atom below the crystal."]}, "run_times": {"this_property": ["r²SCAN single point with band energies (6 atoms, 480 k-points, bands at 218 k-points): 27 s on 4 vCPUs (Intel Xeon).", "r²SCAN single point with band energies, 5 runs (6 atoms, 480 k-points): from 5 s (bands at 320 k-points) to 21 s (bands at 850 k-points) on 16 vCPUs, summing to 67 s.", "BoltzTraP2, band interpolation and Boltzmann transport, 3 runs (6 atoms, 6 bands): from 7 s (218 irreducible k-points) to 19 s (1,700 irreducible k-points) on 4 vCPUs (AMD EPYC), summing to 35 s.", "Together these used 22 vCPU-minutes."]}}